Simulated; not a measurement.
{"formula": "Cr4Al11", "space_group": "P-1", "property": "relaxed structure and formation energy", "method": {"name": "r²SCAN", "program": "dft", "known_error": "On magnetic metals in our tests, it missed measured formation enthalpies by 0.08 eV per atom and volumes by 2% on average."}, "notes": ["A learned potential took the relaxation's first steps, and DFT finished it. No distortion of lower symmetry was looked for, except any that an order of spins or orbitals brings, so the crystal may be unstable against one.", "The hull is built from a list of measured and predicted phases of these elements, in the same method. Most of those were relaxed by a learned potential and then loosely by DFT, which in a few left the potential's cell as it was.", "In our tests the cohesive energies of 22 transition metals missed by 0.4 eV per atom on average, and a compound carries its elements' errors in proportion.", "The states at the Fermi level are averaged over about 0.1 eV.", "A label such as Cr1 counts that element's sites, in the structure's order.", "The formation energy is relative to antiferromagnetic bcc Cr and fcc Al.", "Our list of phases has no other structure of this formula, so none was compared.", "r²SCAN puts the magnetic metals Cr, Fe and Co too low in energy beside many of their compounds, so one that has been made can seem unstable, most of all where that element is among its competing phases. In our tests, the formation energies of CoSb, Co₂P, Zr₂Co, HfCo₂, FeGe, FeSi and Cr₃Si lay about 0.1 to 0.2 eV per atom above measured ones, but those of Pt's alloys with Cr or Fe (CrPt₃, FePt, FePt₃ and Fe₃Pt) lay about as far below.", "r²SCAN can give a metal moments that are too large, or that the real one lacks, and can choose the wrong order."], "structure": {"cell": {"a": 5.105, "b": 5.2, "c": 8.914, "alpha": 72.89, "beta": 87.64, "gamma": 79.23}, "sites": [["Cr", "2i", 0.3485, 0.8653, 0.6035], ["Cr", "2i", 0.344, 0.6028, 0.134], ["Al", "1a", 0, 0, 0], ["Al", "2i", 0.0785, 0.8466, 0.3246], ["Al", "2i", 0.1505, 0.553, 0.8758], ["Al", "2i", 0.1386, 0.3054, 0.3802], ["Al", "2i", 0.3965, 0.3511, 0.6301], ["Al", "2i", 0.4643, 0.1044, 0.1239]], "relaxed_in": "r²SCAN", "before_relaxation": {"source": "a calculated one from the Materials Cloud three-dimensional crystals database, as copied in the data set Massive Atomic Diversity", "space_group": "P-1", "cell": {"a": 5.042, "b": 5.097, "c": 8.882, "alpha": 74.37, "beta": 89.6, "gamma": 79.73}, "sites": [["Cr", "2i", 0.2974, 0.8567, 0.598], ["Cr", "2i", 0.3442, 0.6022, 0.1316], ["Al", "1a", 0, 0, 0], ["Al", "2i", 0.0579, 0.8274, 0.3164], ["Al", "2i", 0.1474, 0.5367, 0.8734], ["Al", "2i", 0.1889, 0.2765, 0.3687], ["Al", "2i", 0.4237, 0.3319, 0.6273], ["Al", "2i", 0.4898, 0.0998, 0.1255]]}}, "values": {"formation_energy_eV_per_atom": -0.125, "energy_above_hull_meV_per_atom": 78, "cohesive_energy_eV_per_atom": 3.69, "band_gap_eV": 0.0, "states_at_fermi_level_per_eV_per_atom": 0.33, "unenhanced_sommerfeld_coefficient_mJ_per_K2_per_mol_of_atoms": 0.78, "density_g_per_cm3": 3.77, "volume_Å3_per_atom": 14.81, "magnetic_order": "antiferromagnetic", "kind_of_order_is_decided_in_this_method": true, "net_moment_μB_per_formula_unit": 0.0, "dimensions_of_bonding": 3, "is_polar": false, "nearest_neighbours_Å": {"Cr–Al": 2.48}, "neighbours": {"Cr1": "10 Al at 2.58 to 2.93 Å and 2 Cr at 2.61 and 3.06 Å [distorted anticuboctahedron]", "Cr2": "10 Al at 2.48 to 2.80 Å and 2 Cr at 3.06 and 3.15 Å", "Al1": "2 Cr at 2.48 Å (180° apart) and 10 Al at 2.79 to 2.99 Å [distorted icosahedron]", "Al2": "3 Cr (1 at 2.58, 1 at 2.60 and 1 at 2.93 Å) and 8 Al at 2.65 to 3.14 Å", "Al3": "4 Cr at 2.56 to 2.80 Å and 8 Al at 2.61 to 3.14 Å", "Al4 and Al5": "4 Cr at 2.58 to 2.81 Å and 7 Al at 2.61 to 3.09 Å", "Al6": "4 Cr at 2.58 to 2.76 Å and 8 Al at 2.71 to 3.09 Å"}, "lowest_mixture_of_other_formulas": [{"formula": "CrAl3", "space_group": "I4/mmm", "share_of_atoms": 0.933, "formation_energy_eV_per_atom": -0.201, "structure_is_from": "the Materials Project"}, {"formula": "CrAl", "space_group": "Pm-3m", "share_of_atoms": 0.067, "formation_energy_eV_per_atom": -0.232, "structure_is_by_analogy": true}], "energy_above_that_mixture_meV_per_atom": 78}, "run_times": {"relaxation_and_ground_state": ["r²SCAN single point, 61 runs: from 7 s (15 atoms, 48 k-points, spin-polarised) to 18 min (30 atoms, 128 k-points, spin-polarised, light settings) on 16 vCPUs, summing to 88 min.", "r²SCAN relaxation, 8 runs (spin-polarised): from 2.4 min (15 atoms, 192 k-points, 5 steps) to 5.4 min (30 atoms, 84 k-points, 9 steps) on 16 vCPUs, summing to 36 min.", "r²SCAN single point with band energies (30 atoms, 250 k-points, bands at 343 k-points, spin-polarised): 4.2 min on 16 vCPUs (AMD EPYC).", "Together these used 34 vCPU-hours."]}}